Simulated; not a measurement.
{"formula": "Cs2AgSbI6", "space_group": "Fm-3m", "property": "spin–orbit splittings at the band edges", "method": {"name": "r²SCAN with spin–orbit coupling", "program": "dft", "known_error": "In our tests on 11 semiconductors with no atom heavier than tellurium, r²SCAN's split-off energies were typically 5% under the measured ones (in Carrier and Wei, arXiv:cond-mat/0403409), while its gaps are usually too narrow, and its spin splittings have had only one test against measurement (Sakano et al., arXiv:1205.3005)."}, "notes": ["The bands, and so the gap, were made self-consistent with spin–orbit coupling, with no atom moved.", "The crystal has an inversion, which with time reversal keeps every level twofold, so no band's spins are split.", "The remaining notes are on the crystal's structure and ground state.", "r²SCAN+rVV10 puts Cu's and Ag's filled d levels too high, so such a compound's gap is typically 1 to 2 eV too narrow, and can close."], "structure": {"cell": {"a": 11.904}, "sites": [["Cs", "8c", 0.25, 0.25, 0.25], ["Ag", "4a", 0, 0, 0], ["Sb", "4b", 0.5, 0.5, 0.5], ["I", "24e", 0.2481, 0, 0]], "relaxed_in": "r²SCAN+rVV10", "starting_structure": "a calculated one from the Materials Project"}, "values": {"r²SCAN_gap_without_the_coupling_eV": 0.53, "r²SCAN_gap_with_the_coupling_eV": 0.47, "valence_top_at": "X", "conduction_bottom_at": "L", "valence_spin_splitting_meV": 0, "valence_spin_splitting_coefficient_α_eV_Å": 0, "conduction_spin_splitting_meV": 0, "conduction_spin_splitting_coefficient_α_eV_Å": 0}, "ground_state": {"method": "r²SCAN+rVV10", "program": "dft", "energy_above_hull_meV_per_atom": 14, "magnetic_order": "none"}, "notes_on_the_results": {"notes": ["Without the coupling, neither edge is a threefold level that lies clear of the other bands, so no split-off energy is given."]}, "run_times": {"this_property": ["r²SCAN single point, 2 runs (10 atoms): 8 s (3×3×3 k-mesh) and 14 s (5×5×5 k-mesh) on 4 vCPUs (Intel Xeon).", "r²SCAN single point with band energies, 3 runs (10 atoms, 4×4×4 k-mesh): from 18 s (bands at 15 k-points) to 29 s (bands at 34 k-points) on 4 vCPUs (Intel Xeon), summing to 75 s.", "r²SCAN+SOC single point with band energies (10 atoms, 4×4×4 k-mesh, with a search for the band edges over many further k-points): 21 s on 16 vCPUs (Intel Xeon).", "Together these used 12 vCPU-minutes."]}}